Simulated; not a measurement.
{"material": "amorphous SiO₂/largely crystalline HfO₂ with an oxide layer of 50% B and 50% P", "family": "dipole layers between amorphous silica and largely crystalline hafnia", "design": {"dopant": "P", "codopant": "B", "share": 50}, "added_cations_1e14_per_cm2": {"B": 3.63, "P": 3.63}, "method": "Learned potentials made this structure. NEP89 quenched the two films, and PET-MAD relaxed them, and then, with every mass set to 25 u, melted the middle of the stack at 5000 K, held it at 3200 K for 4.5 ps, cooled it to 1400 K in 9 ps and then to 100 K, and relaxed it. r²SCAN at 500 eV (PAW, Γ point, dipole correction) then relaxed it for up to 12 steps, towards 0.12 eV/Å. Atoms tagged 0 stayed where the potentials put them, and those tagged 2 moved as one body. The undoped stacks' and crystalline oxides' values were calculated beforehand in the DFT code, with the same PAW files. A threshold shift is the vacuum step of a blank, which is the same stack with a layer of HfO₂, less this stack's. In trials with P alone, no chain of bonds joined the silica to the hafnia in 3 of 16 cells. The shift of such a cell is that of two separate faces with the oxide between them, and not of a bonded gate stack.", "check_against_measurements": "This method missed its check: for six elements, differences between mean shifts were 0.32 V off, where 0.25 was allowed and predicting no change gives 0.44. That supports a large change's direction, and not its size. The other quantities are unchecked. No measured shift was compared for B. No measured shift was compared for P.", "limits": "There is no silicon channel, gate metal or fixed charge, and the layer was put at the interface by hand. The potentials have no explicit long-range electrostatics. PET-MAD's energies favour large dipoles more than r²SCAN's do, so it probably exaggerates differences between layers. The slab's free faces can set its gap. The melt's height is fixed by an assumed volume for each oxide, which the added thickness mostly repeats.", "note": "This is one small glass. Its step scatters from glass to glass by 0.6 to 1.2 V, depending on the layer, so only the mean of many is a prediction. A state's shares are as the DFT code divides it among the atoms, and another division would give other shares.", "zero_of_the_shifts": "The blank only adds HfO₂ to HfO₂, which should shift nothing, yet its vacuum step lies 0.26 ± 0.05 V from that of the stack with no layer, for an unknown cause. So the zero of these shifts is unsure by about that much, and those from the blank were mostly more negative than the measured ones.", "threshold_shift_of_all_cells_V": {"mean": -0.343, "standard_error": 0.113, "cells": 126, "mean_from_the_stack_with_no_layer": -0.078}, "r2SCAN": {"vacuum_step_hafnia_less_silica_eV": -2.229, "slab_gap_eV": 3.946, "highest_filled_state_shares": {"O": 0.94, "Si": 0.01, "Hf": 0.01, "P": 0.04, "B": 0.0}, "lowest_empty_state_shares": {"O": 0.4, "Si": 0.0, "Hf": 0.6, "P": 0.0, "B": 0.0}, "threshold_shift_V": 0.801, "largest_force_left_eV_per_angstrom": 0.091, "dopants": {"B": {"effective_coordination_number": 2.94, "oxygen_bond_angstrom": 1.367, "share_of_its_oxygens_on_Si": 0.08, "share_of_its_oxygens_on_Hf": 0.67}, "P": {"effective_coordination_number": 3.91, "oxygen_bond_angstrom": 1.537, "share_of_its_oxygens_on_Si": 0.13, "share_of_its_oxygens_on_Hf": 0.53}}, "Si_O_Si_bridges": 46, "oxygens_on_one_Si": 4, "O_O_bonds": 0}, "structure_from_the_learned_potentials": {"cell_angstrom": [10.5, 10.5, 30.0], "elements": "O Si Si Si O O O Si O O O Si Si O Si O Si Si Si O Si O O Si O O O Si Si O O O O O Si O O Si O O Si O O O O Si O O Si O O O O Si O Si O O O Si Si O O Si O O O O O O O O O O O O O O O Hf O O O Hf O O O Hf O O Hf O Hf O O O O Hf O O O Hf O O Hf O O Hf Hf Hf O O O Hf O Hf O O O O O Hf Hf Hf Hf O O O Hf Hf O O Hf O O O Hf Hf Hf O Hf O O O O P O O B P O O O O P O O B O B B O O O O O P O", "tags": "001111000001101110010001101001100011101001111100110101001111100011011110122121111112121212212111211222211221211221212212121221111222122211212221111111111111111111111111", "positions_angstrom": [[3.377, 3.662, 6.147], [4.443, 4.417, 7.131], [7.006, 6.37, 9.319], [3.68, 2.34, 11.632], [7.494, 6.589, 12.676], [1.359, 6.145, 12.249], [4.053, 10.207, 8.596], [3.452, 9.07, 7.593], [10.32, 10.194, 5.96], [0.429, 7.787, 7.244], [9.6, 4.135, 7.458], [3.664, 7.593, 11.32], [4.771, 10.262, 10.111], [0.727, 4.237, 5.503], [4.396, 3.796, 13.866], [3.964, 0.922, 10.927], [0.807, 7.512, 11.494], [1.226, 7.245, 8.592], [0.24, 4.218, 8.577], [3.034, 4.613, 13.66], [5.361, 7.169, 7.075], [0.87, 9.965, 8.415], [9.397, 2.346, 5.47], [8.3, 7.681, 11.76], [0.793, 1.288, 10.201], [4.699, 8.564, 6.688], [7.968, 1.342, 12.066], [9.644, 3.925, 5.871], [10.428, 0.563, 9.09], [2.216, 8.346, 11.417], [9.027, 0.104, 9.864], [4.219, 6.012, 7.008], [7.773, 5.666, 8.103], [6.551, 6.678, 6.083], [0.649, 2.631, 11.072], [4.528, 3.595, 11.076], [8.035, 3.918, 12.916], [0.819, 9.331, 6.915], [4.21, 2.339, 13.186], [2.749, 7.837, 8.43], [1.814, 3.294, 6.35], [8.058, 7.128, 10.248], [2.164, 2.88, 11.531], [0.698, 10.395, 12.76], [5.624, 4.716, 13.369], [2.547, 6.112, 13.371], [6.019, 4.172, 6.738], [0.948, 5.666, 8.688], [7.808, 0.112, 10.976], [6.36, 0.176, 10.172], [9.992, 1.498, 7.837], [9.862, 7.727, 12.2], [1.41, 1.772, 5.939], [4.58, 4.801, 10.034], [2.364, 9.515, 6.464], [7.235, 5.285, 6.593], [3.821, 7.007, 12.845], [10.433, 3.722, 10.069], [0.425, 7.657, 9.93], [8.765, 2.445, 13.019], [7.166, 5.177, 13.398], [4.112, 3.984, 8.655], [5.928, 7.349, 8.603], [10.37, 1.303, 6.256], [6.151, 5.23, 10.079], [10.222, 2.632, 12.361], [1.483, 3.366, 7.948], [7.768, 9.207, 11.816], [4.66, 8.774, 10.824], [8.972, 2.123, 14.596], [3.769, 6.187, 10.411], [8.346, 4.826, 5.477], [4.934, 4.065, 20.448], [3.431, 5.342, 22.713], [10.43, 0.091, 22.71], [8.964, 1.222, 20.666], [6.93, 7.87, 22.523], [6.935, 4.645, 19.19], [6.601, 2.966, 16.751], [3.38, 8.055, 20.345], [3.42, 6.531, 18.946], [8.461, 9.374, 20.731], [3.424, 1.24, 19.006], [10.431, 3.868, 24.098], [1.62, 6.727, 20.81], [8.679, 2.574, 24.47], [8.734, 3.76, 20.522], [1.68, 1.205, 22.992], [3.13, 9.255, 18.738], [5.18, 7.827, 24.478], [3.431, 3.867, 24.095], [5.175, 9.326, 20.108], [5.182, 1.204, 22.992], [7.334, 7.638, 16.349], [1.97, 3.959, 20.023], [8.434, 1.529, 17.256], [3.429, 2.616, 22.509], [4.736, 10.354, 18.152], [5.237, 1.596, 20.97], [1.684, 5.015, 24.529], [3.43, 0.089, 22.707], [8.68, 6.46, 23.01], [1.68, 2.574, 24.463], [7.151, 7.414, 18.706], [1.494, 5.647, 18.92], [8.681, 10.271, 24.526], [10.431, 5.344, 22.717], [6.758, 8.249, 20.518], [10.43, 9.124, 24.105], [10.065, 1.412, 16.121], [4.681, 1.439, 16.77], [5.181, 2.573, 24.464], [10.423, 2.62, 22.511], [8.762, 5.48, 19.237], [5.181, 5.014, 24.528], [10.414, 8.147, 20.474], [10.422, 7.871, 22.524], [8.678, 7.828, 24.485], [3.895, 9.518, 16.396], [6.929, 2.618, 22.51], [5.269, 6.771, 20.762], [8.68, 1.207, 22.995], [6.752, 2.97, 20.419], [5.183, 6.456, 23.006], [6.932, 3.866, 24.098], [6.638, 1.75, 18.79], [1.654, 9.231, 20.654], [0.422, 1.787, 18.422], [1.637, 0.206, 19.14], [3.431, 9.123, 24.102], [6.933, 5.343, 22.715], [1.682, 10.27, 24.523], [0.052, 2.829, 20.108], [5.18, 10.269, 24.524], [1.678, 7.828, 24.477], [8.682, 5.016, 24.53], [5.133, 5.434, 18.93], [3.489, 2.623, 20.431], [6.931, 9.122, 24.104], [1.613, 1.492, 20.844], [1.681, 6.457, 23.006], [6.932, 0.089, 22.71], [3.428, 7.867, 22.521], [8.657, 6.749, 20.873], [4.573, 3.579, 15.472], [0.86, 0.089, 14.197], [10.128, 9.977, 19.378], [6.501, 9.457, 17.677], [6.998, 8.231, 17.567], [2.395, 9.407, 16.236], [1.96, 6.705, 14.745], [10.15, 10.17, 15.146], [2.08, 9.624, 14.717], [4.416, 3.701, 17.927], [7.261, 6.053, 16.395], [5.867, 5.76, 16.962], [1.863, 8.011, 16.671], [7.272, 2.044, 17.606], [7.454, 5.532, 14.977], [1.873, 6.72, 16.093], [9.132, 10.459, 20.201], [8.429, 5.518, 17.185], [1.752, 5.683, 16.919], [10.378, 6.953, 18.893], [10.377, 4.398, 18.779], [1.183, 1.494, 14.785], [5.029, 2.902, 16.764], [1.561, 10.425, 17.032]]}, "structure_after_r2SCAN": {"cell_angstrom": [10.5, 10.5, 30.0], "elements": "O Si Si Si O O O Si O O O Si Si O Si O Si Si Si O Si O O Si O O O Si Si O O O O O Si O O Si O O Si O O O O Si O O Si O O O O Si O Si O O O Si Si O O Si O O O O O O O O O O O O O O O Hf O O O Hf O O O Hf O O Hf O Hf O O O O Hf O O O Hf O O Hf O O Hf Hf Hf O O O Hf O Hf O O O O O Hf Hf Hf Hf O O O Hf Hf O O Hf O O O Hf Hf Hf O Hf O O O O P O O B P O O O O P O O B O B B O O O O O P O", "tags": "001111000001101110010001101001100011101001111100110101001111100011011110122121111112121212212111211222211221211221212212121221111222122211212221111111111111111111111111", "positions_angstrom": [[3.377, 3.662, 6.147], [4.443, 4.417, 7.131], [6.997, 6.36, 9.314], [3.674, 2.319, 11.608], [7.448, 6.564, 12.668], [1.344, 6.09, 12.2], [4.053, 10.207, 8.596], [3.452, 9.07, 7.593], [10.32, 10.194, 5.96], [0.429, 7.787, 7.244], [9.6, 4.135, 7.458], [3.642, 7.571, 11.317], [4.766, 10.238, 10.104], [0.727, 4.237, 5.503], [4.372, 3.746, 13.838], [3.964, 0.906, 10.908], [0.784, 7.475, 11.481], [1.226, 7.245, 8.592], [0.24, 4.218, 8.577], [3.014, 4.562, 13.626], [5.361, 7.169, 7.075], [0.87, 9.965, 8.415], [9.397, 2.346, 5.47], [8.284, 7.646, 11.758], [0.786, 1.279, 10.209], [4.699, 8.564, 6.688], [7.952, 1.311, 12.038], [9.644, 3.925, 5.871], [10.428, 0.563, 9.09], [2.191, 8.314, 11.434], [9.024, 0.085, 9.85], [4.219, 6.012, 7.008], [7.773, 5.666, 8.103], [6.551, 6.678, 6.083], [0.644, 2.625, 11.066], [4.517, 3.587, 11.074], [8.016, 3.892, 12.848], [0.819, 9.331, 6.915], [4.205, 2.291, 13.16], [2.749, 7.837, 8.43], [1.814, 3.294, 6.35], [8.052, 7.107, 10.246], [2.16, 2.86, 11.528], [0.544, 10.234, 12.731], [5.604, 4.674, 13.381], [2.52, 6.056, 13.331], [6.019, 4.172, 6.738], [0.948, 5.666, 8.688], [7.808, 0.075, 10.954], [6.356, 0.132, 10.163], [9.992, 1.498, 7.837], [9.842, 7.649, 12.203], [1.41, 1.772, 5.939], [4.574, 4.794, 10.029], [2.364, 9.515, 6.464], [7.235, 5.285, 6.593], [3.795, 6.966, 12.838], [10.434, 3.719, 10.071], [0.41, 7.659, 9.924], [8.74, 2.42, 12.969], [7.144, 5.135, 13.358], [4.112, 3.984, 8.655], [5.928, 7.349, 8.603], [10.37, 1.303, 6.256], [6.141, 5.226, 10.082], [10.216, 2.597, 12.358], [1.483, 3.366, 7.948], [7.772, 9.177, 11.809], [4.629, 8.762, 10.828], [8.92, 2.104, 14.557], [3.753, 6.175, 10.4], [8.346, 4.826, 5.477], [4.876, 3.957, 20.398], [3.374, 5.241, 22.673], [10.373, -0.01, 22.67], [8.914, 1.114, 20.637], [6.873, 7.768, 22.483], [6.88, 4.529, 19.158], [6.535, 2.851, 16.698], [3.323, 7.94, 20.3], [3.368, 6.404, 18.916], [8.383, 9.275, 20.677], [3.374, 1.117, 18.968], [10.374, 3.767, 24.059], [1.556, 6.619, 20.773], [8.622, 2.473, 24.43], [8.676, 3.651, 20.492], [1.623, 1.104, 22.953], [3.078, 9.131, 18.689], [5.122, 7.726, 24.438], [3.374, 3.765, 24.056], [5.106, 9.22, 20.074], [5.125, 1.102, 22.953], [7.31, 7.524, 16.325], [1.92, 3.847, 19.982], [8.384, 1.442, 17.214], [3.372, 2.514, 22.469], [4.666, 10.24, 18.084], [5.181, 1.49, 20.932], [1.627, 4.913, 24.49], [3.373, -0.013, 22.667], [8.623, 6.359, 22.97], [1.623, 2.473, 24.424], [7.082, 7.288, 18.676], [1.438, 5.536, 18.872], [8.624, 10.17, 24.487], [10.374, 5.243, 22.677], [6.688, 8.147, 20.478], [10.372, 9.022, 24.065], [9.994, 1.351, 16.056], [4.605, 1.337, 16.721], [5.123, 2.472, 24.425], [10.366, 2.518, 22.472], [8.704, 5.365, 19.212], [5.124, 4.912, 24.488], [10.353, 8.037, 20.435], [10.364, 7.77, 22.484], [8.621, 7.727, 24.445], [3.808, 9.405, 16.331], [6.872, 2.516, 22.47], [5.215, 6.669, 20.733], [8.623, 1.106, 22.955], [6.696, 2.857, 20.377], [5.126, 6.354, 22.966], [6.875, 3.765, 24.058], [6.579, 1.648, 18.742], [1.602, 9.114, 20.612], [0.377, 1.683, 18.398], [1.582, 0.093, 19.097], [3.374, 9.021, 24.062], [6.875, 5.241, 22.675], [1.625, 10.168, 24.484], [0.002, 2.72, 20.068], [5.122, 10.168, 24.485], [1.621, 7.726, 24.437], [8.625, 4.914, 24.491], [5.09, 5.321, 18.874], [3.436, 2.514, 20.385], [6.874, 9.02, 24.064], [1.563, 1.38, 20.807], [1.624, 6.356, 22.967], [6.874, -0.012, 22.67], [3.371, 7.766, 22.482], [8.601, 6.647, 20.841], [4.504, 3.5, 15.447], [0.74, -0.047, 14.158], [10.078, 9.872, 19.353], [6.429, 9.329, 17.644], [6.942, 8.107, 17.534], [2.306, 9.28, 16.191], [1.908, 6.613, 14.708], [10.027, 10.09, 15.126], [1.942, 9.47, 14.68], [4.365, 3.591, 17.893], [7.242, 5.94, 16.357], [5.846, 5.636, 16.908], [1.79, 7.887, 16.649], [7.211, 1.944, 17.556], [7.473, 5.437, 14.944], [1.804, 6.605, 16.05], [9.075, 10.353, 20.162], [8.395, 5.402, 17.167], [1.681, 5.558, 16.872], [10.328, 6.843, 18.862], [10.323, 4.292, 18.758], [1.109, 1.351, 14.714], [4.965, 2.798, 16.716], [1.493, 10.306, 16.997]]}, "run_times": ["melt and quench of 2 cells with the learned potential PET-MAD, 64 runs (168 atoms): 2,124 to 6,098 s each on 4 vCPUs (AMD EPYC, Intel Xeon).", "r²SCAN relaxation, 128 runs (168 atoms): 118 to 1,279 s each on 16 vCPUs (AMD EPYC, Intel Xeon).", "HSE06 single point, 4 runs (168 atoms): 417 to 1,063 s each on 16 vCPUs (AMD EPYC, Intel Xeon)."]}